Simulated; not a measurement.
{"formula": "Mg3CdTe4", "space_group": "P-43m", "property": "point defect", "of": {"defect": "In on Cd's site"}, "method": {"name": "HSE06 supercell at one k-point, with the atoms relaxed from where r²SCAN+rVV10 left them after a search in PBEsol, and corrected for its size, with r²SCAN+rVV10's changes of energy in a larger supercell of 96 atoms", "program": "VASP 6.6.1, with our DFT code for the band gap and the permittivities, and pydefect 0.10.1 for the correction", "known_error": "Twenty donors' levels were 0.13 eV from measured ones on average, but the eight deeper than 0.1 eV were 0.3 off and the worst 1.2; those tests had no larger supercell and no relaxation in the hybrid."}, "notes": ["Charges from +1 to −1 were calculated, in a supercell of 48 atoms whose images lie 11.2 Å apart. There, at one mean-value k-point, away from Γ, VASP relaxed nine defect structures with PBEsol, and then, with r²SCAN+rVV10, the best at each charge that the defect held. A relaxation stops, often at its first step in the second functional, once it is predicted to gain under 4 meV more in the first or 8 meV in the second, and that gain is counted. One that runs out of steps may have up to 50 meV left. The size correction (after Kumagai and Oba) uses a static permittivity of 7.9.", "Only the nearest neighbours are listed, so longer bonds may be left out.", "The remaining notes are on the crystal's structure and ground state.", "The gap in r²SCAN+rVV10 is typically 20 to 30% too narrow, by our tests.", "With spin–orbit coupling a gap in r²SCAN+rVV10 is usually too narrow, so it needn't be nearer the real one than the gap without."], "caution": "Some of these results are doubtful; see the notes after them.", "structure": {"cell": {"a": 6.458}, "sites": [["Mg", "3c", 0, 0.5, 0.5], ["Cd", "1a", 0, 0, 0], ["Te", "4e", 0.253, 0.253, 0.253]], "relaxed_in": "r²SCAN+rVV10", "starting_structure": "an ordered model of a disordered alloy, made by putting other elements into a structure from the Materials Project or the Crystallography Open Database and relaxing it with the learned potential PET-OMat"}, "values": {"host_band_gap_eV": 2.75, "stable_charges": null, "transition_levels": [{"charges": "+1/0", "above_valence_band_eV": null, "below_conduction_band_eV": null}, {"charges": "0/-1", "above_valence_band_eV": null, "below_conduction_band_eV": null}]}, "ground_state": {"method": "r²SCAN+rVV10", "program": "our DFT code", "energy_above_hull_meV_per_atom": 2, "magnetic_order": "none"}, "notes_on_the_results": {"notes": ["VASP then relaxed the perfect cell and four of the defect's structures in HSE06, on the same lattice but without dispersion forces. The perfect cell's atoms hardly moved. The valence-band top is the perfect cell's highest level, moved by r²SCAN's step from its k-point to the true top, and the gap of 2.8 eV is HSE06's by our DFT code. These values leave out spin–orbit coupling, which narrows the ground state's gap by 0.26 eV.", "With r²SCAN+rVV10, VASP also relaxed the states that are stable or nearly so in a larger supercell, of 96 atoms whose images lie 15.8 Å apart, and corrected them likewise. That changed their energies by 0.00 eV at +1, −0.02 eV at 0 and −0.06 eV at −1. HSE06 wasn't run in that cell, and its energies at those charges are given the same changes.", "As the Fermi level rises through the gap, the defect's charge seems to go from +1 to 0, then −1. (+1/0) isn't settled: at a charge of 0, the study in r²SCAN, with self-interaction taken out, traps its electron, and the hybrid binds it less than that study does, and by under 0.6 eV if at all, starting from a structure from that study. Whatever that state's energy, the charges +1 and −1 cross 2.25 eV above the valence-band top and 0.50 eV below the conduction-band bottom, so the donor level is at least that deep. (0/−1) isn't settled: at a charge of 0, the study in r²SCAN, with self-interaction taken out, traps its electron, and the hybrid binds it less than that study does, and by under 0.6 eV if at all, starting from a structure from that study. The charge of −1 may not be stable at all, since the state at a charge of 0 may lie lower.", "Counting from the valence-band top, the study from r²SCAN+rVV10's energies, in the same gap, has (+1/0) at 1.85 eV; (0/−1) unsettled at 2.54 eV. That study's energy at a charge of 0 isn't plain r²SCAN's, whose self-interaction tends to spread a carrier. The trapped electron's energy is taken from its orbital, as calculated in the same structure without that carrier. Not all of that study's levels are settled.", "At a charge of +1, it has 4 Te at 2.79 Å, where Cd had 4 Te at 2.83 Å. At a charge of −1, it has 3 Te at 3.02 Å and 3 Mg at 3.22 to 3.26 Å, where Cd had 4 Te at 2.83 Å (of which 1 Te is now 4.42 Å away), and lies 1.9 Å off the site.", "The defect's own relaxation in HSE06 gained 0.01 eV at +1 and 0.01 eV at −1. With self-interaction taken out, the study in r²SCAN traps an electron 0.91 eV from the conduction-band bottom, at a charge of 0. Methods can differ by half an eV or more on such a carrier, even on one structure.", "These further numbers aren't settled. A state at a charge of 0 isn't counted, since a carrier is bound less than in r²SCAN with its self-interaction taken out. If it is counted, then by HSE06's own states, at +1, 0 and −1, (+1/0) lies 0.53 eV below the conduction-band bottom, and (0/−1) lies 0.47 eV below the conduction-band bottom.", "HSE06 often makes so wide a gap too narrow, by a few tenths of an eV or, in the widest, by over 2 eV, so levels may lie further from one edge or both than is given, and one just inside the true gap may be missed."]}, "run_times": {"this_property": ["Our DFT code, r²SCAN single point, 2 runs (8 atoms): 12 s (32 k-points) and 12 s (128 k-points) on 4 vCPUs (Intel Xeon).", "Our DFT code, r²SCAN single point with band energies, 3 runs (8 atoms): from 7 s (5×5×5 k-mesh, bands at 4 k-points) to 13 s (32 k-points, bands at 19 k-points) on 4 vCPUs (Intel Xeon), summing to 28 s.", "Our DFT code, HSE06 single point (8 atoms, 32 k-points): 16 s on 16 vCPUs (AMD EPYC).", "Our DFT code, r²SCAN DFPT Γ-point phonons, permittivity and Born charges with their ground state (8 atoms, 54 k-points, further k-points of its own for the field's response): 99 s on 4 vCPUs (Intel Xeon 6975P-C).", "pydefect, finite-size charge corrections, 19 runs: 2 to 4 s each on 4 vCPUs, summing to 49 s.", "Its runs, timed or not, include those on the perfect crystal, and the semilocal search for the defect's structures."]}}